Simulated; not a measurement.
{"formula": "CaBiRhO6", "space_group": "P-31c", "property": "plasma frequency and Fermi velocity", "method": {"name": "r²SCAN", "program": "The DFT code and BoltzTraP2 26.3.1", "known_error": "In our tests on 28 metals, its plasma frequencies missed the measured ones by 13% in the median and were mostly too high, most of all in the magnets Fe and FeSn, at 1.7 and 2.6 times the measured."}, "notes": ["BoltzTraP2 interpolated the bands from 776 irreducible k-points. The sums over the Fermi surface are at 300 K, without spin–orbit coupling. The plasma frequency is Drude's, unscreened. All electrons are taken to have one mean free path λ, which isn't calculated. Correlations that make electrons heavier are left out.", "These are the figures of the magnetic order that is given, and can change much with that order.", "The remaining notes are on the crystal's structure and ground state.", "Without a U, r²SCAN can turn an insulating oxide or halide with moments into a metal.", "The magnetic orders were compared without spin–orbit coupling, which is strong on Rh, and can change which is lowest.", "r²SCAN can give a metal moments that are too large, or that the real one lacks, and can choose the wrong order."], "caution": "Some of these results are doubtful; see the notes after them.", "values": {"plasma_frequency_eV": 1.08, "rms_fermi_velocity_1e5_m_per_s": 1.75, "resistivity_times_mean_free_path_1e-16_ohm_m2": 81.8, "lowest_plasma_frequency_eV": 0.05, "highest_plasma_frequency_eV": 1.32, "resistivity_times_mean_free_path_along_best_axis_1e-16_ohm_m2": 54.6, "resistivity_times_mean_free_path_along_worst_axis_1e-16_ohm_m2": null}, "structure": {"cell": {"a": 5.371, "c": 9.822}, "sites": [["Ca", "2b", 0, 0, 0], ["Bi", "2c", "1/3", "2/3", 0.25], ["Rh", "2d", "2/3", "1/3", 0.25], ["O", "12i", 0.0262, 0.3743, 0.6391]], "relaxed_in": "r²SCAN", "starting_structure": "a calculated one from the Alexandria database"}, "ground_state": {"method": "r²SCAN", "program": "dft", "energy_above_hull_meV_per_atom": 73, "magnetic_order": "antiferromagnetic", "kind_of_order_is_decided_in_this_method": false}, "notes_on_the_results": {"notes": ["The plasma frequency is 1.32 eV in the ab plane and 0.05 along c, with a root mean square of 1.08. On their own k-mesh, these sums have 0.20 states per eV and atom at the Fermi level.", "The resistivity times λ is 54.6 × 10⁻¹⁶ Ω m² in the ab plane and 22000 along c, with a harmonic mean of 81.8. A product of over 999 isn't given as a value, since it is only rough, and the k-mesh's noise can make it far too low.", "A plasma frequency under 0.2 eV may be mostly the k-mesh's noise.", "In this method it has few carriers, whose number rests on a slight overlap of the bands, so these figures are only rough.", "The remaining notes are on the crystal's structure and ground state.", "The magnetic order is undecided, since the lowest states are too close to rank with confidence.", "The Rh ions lie on a symmetry axis and, by a rough count from the net moment, may have their d level partly filled. Uniform strains that split it led to no clearly lower state, but no run started from a Jahn–Teller distortion that alternates from ion to ion. So r²SCAN could have missed a gap that needs such a distortion, or an order of the orbitals or charges."]}, "run_times": {"this_property": ["r²SCAN single point with band energies, 8 runs (18 atoms, 600 k-points, spin-polarised): from 33 s (bands at 50 k-points) to 2.2 min (bands at 320 k-points) on 16 vCPUs (AMD EPYC), summing to 11 min.", "BoltzTraP2, band interpolation and Boltzmann transport, 4 runs (18 atoms, 8 bands): from 3 s (50 irreducible k-points) to 6 s (776 irreducible k-points) on 4 vCPUs (Intel Xeon), summing to 16 s.", "Together these used 3.0 vCPU-hours."]}}